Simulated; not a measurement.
{"series": "Core levels of the products of the adsorption of the compounds MH4 on bare Rh(111)", "what_changes": "the central atom M", "about": "These values are gathered from the members' own records, and the series may have further members that aren't given here. A pair of members is compared in the methods that have both. The methods disagree on it if two put it in opposite orders, each by more than any stated margin, and it's otherwise too close to tell if one is within that margin. Signs are counted likewise. A percentage is null where the mean size is within the margin. Agreement between methods doesn't show that they're right.", "quantities": [{"quantity": "shift of the named atom's line from the free molecule's, in eV", "methods_and_checks": ["Plane-wave PAW DFT in VASP 6.6.1, as the difference of total energies with and without a core hole, corrected on a surface for the hole's periodic images. Each functional takes the same structure, which r²SCAN+rVV10 in our DFT code relaxed, mostly from a learned potential's proposal. Each element's binding energies are tied to one measured line, so the functionals' agreement on their size shows little, and it's their changes between members that test them. The runs have a frozen core, and on our test molecules r²SCAN's 2p shifts of Al, Si, P and S were on average 6 to 7% larger than all-electron PySCF's, by up to 0.6 eV, and some metals' were off by as large a share or more. A small shift whose initial- and final-state parts nearly cancel can be off by a larger one. A member with unlike atoms of an element gives the sort that its note names. Unless the quantity names an element, that atom can be of another element from one member to the next, as the one that binds comes first. Outside metals each face has its own zero, its vacuum level, so a change of binding energy between faces includes that of their potentials, and spectra wouldn't show it as it stands. Members can differ in their site and coverage, and their own records have the known errors."], "members": [{"member": "SiH4", "note": "2p3/2 of Si in SiH, bonded to H, and to 3 Rh of the surface; counted from free SiH4's Si bonded to 4 H; its sort is unchecked against measurements", "r²SCAN": -2.87, "RPBE": -2.96, "PBEsol": -2.54}, {"member": "GeH4", "note": "3d5/2 of Ge in GeH, bonded to H, and to 3 Rh of the surface; counted from free GeH4's Ge bonded to 4 H; its sort is unchecked against measurements", "r²SCAN": -2.85, "RPBE": -2.86, "PBEsol": -2.54}], "agreement": {"margin": 0.1, "all methods": {"on_each_member's_sign": {"agree": 2, "disagree": 0}, "on_each_pair's_order": {"agree": 0, "disagree": 0, "too_close_to_tell": 1}}, "RPBE against r²SCAN": {"on_each_member's_sign": {"agree": 2, "disagree": 0}, "on_each_pair's_order": {"agree": 0, "disagree": 0, "too_close_to_tell": 1}, "mean_difference": -0.05, "mean_absolute_difference_as_percent_of_the_mean_size": 1.7, "mean_absolute_difference_in_changes_between_members_as_percent_of_their_mean_size": null}, "PBEsol against r²SCAN": {"on_each_member's_sign": {"agree": 2, "disagree": 0}, "on_each_pair's_order": {"agree": 0, "disagree": 0, "too_close_to_tell": 1}, "mean_difference": 0.32, "mean_absolute_difference_as_percent_of_the_mean_size": 11.2, "mean_absolute_difference_in_changes_between_members_as_percent_of_their_mean_size": null}}}, {"quantity": "shift from the substrate's own line, of a surface atom that the species has changed, in eV", "methods_and_checks": ["Plane-wave PAW DFT in VASP 6.6.1, as the difference of total energies with and without a core hole, corrected on a surface for the hole's periodic images. Each functional takes the same structure, which r²SCAN+rVV10 in our DFT code relaxed, mostly from a learned potential's proposal. Each element's binding energies are tied to one measured line, so the functionals' agreement on their size shows little, and it's their changes between members that test them. The runs have a frozen core, and on our test molecules r²SCAN's 2p shifts of Al, Si, P and S were on average 6 to 7% larger than all-electron PySCF's, by up to 0.6 eV, and some metals' were off by as large a share or more. A small shift whose initial- and final-state parts nearly cancel can be off by a larger one. A member with unlike atoms of an element gives the sort that its note names. Unless the quantity names an element, that atom can be of another element from one member to the next, as the one that binds comes first. Outside metals each face has its own zero, its vacuum level, so a change of binding energy between faces includes that of their potentials, and spectra wouldn't show it as it stands. Members can differ in their site and coverage, and their own records have the known errors."], "members": [{"member": "SiH4", "note": "3d5/2 of surface Rh bonded to H and 9 Rh, and to Si of the species; its sort is unchecked against measurements", "r²SCAN": -0.15, "RPBE": -0.18, "PBEsol": -0.21}, {"member": "GeH4", "note": "3d5/2 of surface Rh bonded to H and 9 Rh, and to Ge of the species; its sort is unchecked against measurements", "r²SCAN": -0.18, "RPBE": -0.21, "PBEsol": -0.24}], "agreement": {"margin": 0.1, "all methods": {"on_each_member's_sign": {"agree": 2, "disagree": 0}, "on_each_pair's_order": {"agree": 0, "disagree": 0, "too_close_to_tell": 1}}, "RPBE against r²SCAN": {"on_each_member's_sign": {"agree": 2, "disagree": 0}, "on_each_pair's_order": {"agree": 0, "disagree": 0, "too_close_to_tell": 1}, "mean_difference": -0.03, "mean_absolute_difference_as_percent_of_the_mean_size": 18.2, "mean_absolute_difference_in_changes_between_members_as_percent_of_their_mean_size": null}, "PBEsol against r²SCAN": {"on_each_member's_sign": {"agree": 2, "disagree": 0}, "on_each_pair's_order": {"agree": 0, "disagree": 0, "too_close_to_tell": 1}, "mean_difference": -0.06, "mean_absolute_difference_as_percent_of_the_mean_size": 36.4, "mean_absolute_difference_in_changes_between_members_as_percent_of_their_mean_size": null}}}]}